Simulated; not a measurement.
{"formula": "ZnGeP2", "space_group": "P-4m2", "property": "effective masses", "method": {"name": "r²SCAN without spin–orbit coupling or phonons, as the bare bands' conductivity masses, averaged over each edge's carriers at 300 K", "program": "The DFT code and BoltzTraP2 26.3.1"}, "notes": ["A carrier's mass is the harmonic mean over directions.", "The distance to the next band is the least at one k-point, among the states within 0.1 eV of the edge.", "Spin–orbit coupling splits a degenerate valence top, and can make the holes' density-of-states mass lighter."], "caution": "Some of these results are doubtful; see the notes after them.", "values": {"electron_mass_mₑ": 0.18, "electron_masses_by_direction_mₑ": {"in the ab plane": 0.17, "along c": 0.22}, "electron_density_of_states_mass_mₑ": 0.3, "effective_density_of_conduction_states_at_300_K_per_cm3": 4.1e+18, "conduction_bottom_at": "R", "distance_to_the_next_conduction_band_eV": 2.29, "hole_mass_mₑ": 0.34, "hole_masses_by_direction_mₑ": {"in the ab plane": 0.32, "along c": 0.4}, "hole_density_of_states_mass_mₑ": 0.88, "effective_density_of_valence_states_at_300_K_per_cm3": 2.1e+19, "valence_top_at": "Γ", "distance_to_the_next_valence_band_eV": 0.0}, "measured": ["Measured on ZnGeP2 (chalcopyrite, I-42d): hole mass 0.5 m_e.", "Measured on ZnGeP2 (I-42d): hole mass 0.5 m_e (260 to 430 K, transport)."], "structure": {"cell": {"a": 3.806, "c": 5.483}, "sites": [["Zn", "1a", 0, 0, 0], ["Ge", "1c", 0.5, 0.5, 0.5], ["P", "2g", 0, 0.5, 0.247]], "relaxed_in": "r²SCAN", "starting_structure": "a calculated one from the Materials Project"}, "ground_state": {"method": "r²SCAN", "program": "dft", "energy_above_hull_meV_per_atom": 28, "magnetic_order": "none"}, "notes_on_the_results": {"notes": ["Two bands meet at the valence top.", "The gap of these bands, 0.45 eV, is well under HSE06's with spin–orbit coupling, 0.91, so a light band's mass is probably too light.", "The remaining notes are on the crystal's structure and ground state.", "The crystal lies 28 meV per atom above another structure of this formula, a measured one (COD 2310649) in space group I-42d.", "In r²SCAN, a gap as narrow as this crystal's is often half the real one, or less."], "on_the_method": {"known_error": "These bands' gap is far from HSE06's, which our tests don't cover, and a light band's mass can then be off by a factor of two or more."}}, "run_times": {"this_property": ["r²SCAN single point with band energies, 6 runs (4 atoms, 256 k-points): from 8 s (bands at 213 k-points) to 12 s (bands at 255 k-points) on 4 vCPUs (AMD EPYC), summing to 59 s.", "BoltzTraP2, band interpolation and Boltzmann transport (4 atoms, 4 bands, 759 irreducible k-points): 51 s on 4 vCPUs (Intel Xeon).", "Together these used 7.3 vCPU-minutes."]}}